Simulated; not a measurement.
{"material": "amorphous Al₀.₉La₀.₁O₁.₅ on GaN", "family": "amorphous insulators on GaN and silicon carbide", "design": {"channel": "GaN", "host": "Al", "guest": "La", "share": 0.1, "nitrogen": 0}, "what": "one periodic stack of amorphous Al₀.₉La₀.₁O₁.₅ and GaN(0001), with two interfaces", "formula": "Al45Ga120La5H18N120O84", "method": "Quenched from the melt with the learned potential PET-MAD, and partly relaxed in r²SCAN with the channel's inner planes held. The barriers use this stack's line-up, HSE06 edges for the channel, and dielectric-dependent PBE0 edges for the vibrating glass. The channel is two mirrored halves, whose backs are capped with hydrogen and face each other across a gap.", "check_against_measurements": {"summary": "Barriers for holes were compared with 18 photoemission values from three groups, mostly of simple oxides on GaN. A change of insulator within one group's values was 0.63 eV off, against 1.03 eV for predicting no change, but among the metal oxides alone it was hardly better than predicting no change. Barriers for electrons failed the same check (1.6 eV off, no better than no change), and oxynitrides, the interface's own dipole and the other properties are unchecked.", "properties": {"barrier for holes": {"bar": "missed, with an error in a change of 0.63 eV, where 0.5 was allowed and predicting no change gives 1.03", "least_change_taken_as_resolved": "0.65 eV"}}, "failed": {"barrier for electrons": "an error in a change of 1.63 eV, against a bar of 0.50 and 1.60 for predicting no change"}}, "known_limit": "Against 12 measured cases on GaN and SiC, ten of this method's conduction edges were within about 0.8 eV, as often high as low. MgO's was about 3 eV too low, and that of an oxide of Al and Ti 1.5 eV too high. So a change in the barrier for electrons between insulators was no better than predicting none.", "caveats": ["By our own rule, a cell is partly crystallised if its cations' strongest Bragg peak is over half a perfect crystal's. Glassy ones have 0.15 to 0.4 of it, and some lie between.", "The hybrid's gaps of these glasses can miss those of real films by about 2 eV either way. Silica's is 9.9 eV against a measured 8.9 (Afanas'ev and Stesmans, 2000), and MgO's barriers on GaN are 2.3 eV for holes and 0.1 for electrons, against a measured 1.2 and 2.8 (Supardan and colleagues, 2019)."], "against_photoemission": "This very pair wasn't compared. In the check's Al₂O₃ on GaN, the insulator's conduction edge over the channel's valence edge is 0.13 eV above the median of 3 series of measurements (whose values span 0.8 eV), and the barrier for holes is within 0.1 eV of the median of 2 series of measurements (whose values span 0.8 eV). This design may miss by another amount.", "quench_ps": 13.8, "partly_crystallised": false, "strongest_bragg_peak_of_the_cations": 0.154, "barriers_ev": {"electrons": 2.477, "holes": 1.433}, "r2scan_gap_at_one_k_point_ev": 2.009, "largest_force_left_ev_angstrom": 0.124, "structure_from_learned_potential": {"lattice_angstrom": [[9.567, 5.524, 0.0], [-9.567, 5.524, 0.0], [0.0, 0.0, 45.726]], "sites_fractional": [["Ga", 0.0006, 0.5029, 0.6125], ["Ga", 0.1645, 0.8341, 0.6121], ["Ga", 0.002, 0.0028, 0.6122], ["Ga", 0.1641, 0.3348, 0.6152], ["Ga", 0.3298, 0.6678, 0.615], ["Ga", 0.3334, 0.1753, 0.611], ["Ga", 0.5024, 0.5027, 0.6116], ["Ga", 0.6711, 0.8377, 0.6127], ["Ga", 0.4926, 0.0018, 0.6156], ["Ga", 0.671, 0.3344, 0.6127], ["Ga", 0.8342, 0.6672, 0.6102], ["Ga", 0.8298, 0.1656, 0.6145], ["N", 0.167, 0.6701, 0.5985], ["N", 0.3301, 0.0037, 0.5998], ["N", 0.1657, 0.1711, 0.5986], ["N", 0.3328, 0.5008, 0.6007], ["N", 0.5005, 0.8371, 0.6017], ["N", 0.5054, 0.3369, 0.5986], ["N", 0.6673, 0.6702, 0.5984], ["N", 0.835, 0.0043, 0.5992], ["N", 0.6627, 0.1633, 0.6003], ["N", 0.8315, 0.4996, 0.598], ["N", 0.9999, 0.836, 0.5985], ["N", 0.9969, 0.3327, 0.6005], ["Ga", 0.1667, 0.6669, 0.5564], ["Ga", 0.3333, 0.0003, 0.5567], ["Ga", 0.1663, 0.1677, 0.5564], ["Ga", 0.3325, 0.4999, 0.5574], ["Ga", 0.4997, 0.8338, 0.5578], ["Ga", 0.5013, 0.334, 0.5561], ["Ga", 0.6667, 0.6673, 0.556], ["Ga", 0.8337, 0.001, 0.5566], ["Ga", 0.6662, 0.1657, 0.5572], ["Ga", 0.833, 0.4993, 0.556], ["Ga", 0.0005, 0.8341, 0.556], ["Ga", 0.9997, 0.3328, 0.5573], ["N", 0.0, 0.5, 0.5428], ["N", 0.1667, 0.8333, 0.5428], ["N", 0.0, 0.0, 0.5428], ["N", 0.1667, 0.3333, 0.5428], ["N", 0.3333, 0.6667, 0.5428], ["N", 0.3333, 0.1667, 0.5428], ["N", 0.5, 0.5, 0.5428], ["N", 0.6667, 0.8333, 0.5428], ["N", 0.5, 0.0, 0.5428], ["N", 0.6667, 0.3333, 0.5428], ["N", 0.8333, 0.6667, 0.5428], ["N", 0.8333, 0.1667, 0.5428], ["Ga", 0.0, 0.5, 0.5], ["Ga", 0.1667, 0.8333, 0.5], ["Ga", 0.0, 0.0, 0.5], ["Ga", 0.1667, 0.3333, 0.5], ["Ga", 0.3333, 0.6667, 0.5], ["Ga", 0.3333, 0.1667, 0.5], ["Ga", 0.5, 0.5, 0.5], ["Ga", 0.6667, 0.8333, 0.5], ["Ga", 0.5, 0.0, 0.5], ["Ga", 0.6667, 0.3333, 0.5], ["Ga", 0.8333, 0.6667, 0.5], ["Ga", 0.8333, 0.1667, 0.5], ["N", 0.1667, 0.6667, 0.486], ["N", 0.3333, 1.0, 0.486], ["N", 0.1667, 0.1667, 0.486], ["N", 0.3333, 0.5, 0.486], ["N", 0.5, 0.8333, 0.486], ["N", 0.5, 0.3333, 0.486], ["N", 0.6667, 0.6667, 0.486], ["N", 0.8333, 1.0, 0.486], ["N", 0.6667, 0.1667, 0.486], ["N", 0.8333, 0.5, 0.486], ["N", 0.0, 0.8333, 0.486], ["N", 1.0, 0.3333, 0.486], ["Ga", 0.1667, 0.6667, 0.4432], ["Ga", 0.3333, 1.0, 0.4432], ["Ga", 0.1667, 0.1667, 0.4432], ["Ga", 0.3333, 0.5, 0.4432], ["Ga", 0.5, 0.8333, 0.4432], ["Ga", 0.5, 0.3333, 0.4432], ["Ga", 0.6667, 0.6667, 0.4432], ["Ga", 0.8333, 1.0, 0.4432], ["Ga", 0.6667, 0.1667, 0.4432], ["Ga", 0.8333, 0.5, 0.4432], ["Ga", 0.0, 0.8333, 0.4432], ["Ga", 1.0, 0.3333, 0.4432], ["N", 0.0, 0.5, 0.4292], ["N", 0.1667, 0.8333, 0.4292], ["N", 0.0, 0.0, 0.4292], ["N", 0.1667, 0.3333, 0.4292], ["N", 0.3333, 0.6667, 0.4292], ["N", 0.3333, 0.1667, 0.4292], ["N", 0.5, 0.5, 0.4292], ["N", 0.6667, 0.8333, 0.4292], ["N", 0.5, 0.0, 0.4292], ["N", 0.6667, 0.3333, 0.4292], ["N", 0.8333, 0.6667, 0.4292], ["N", 0.8333, 0.1667, 0.4292], ["Ga", 0.0, 0.5, 0.3864], ["Ga", 0.1667, 0.8333, 0.3864], ["Ga", 0.0, 0.0, 0.3864], ["Ga", 0.1667, 0.3333, 0.3864], ["Ga", 0.3333, 0.6667, 0.3864], ["Ga", 0.3333, 0.1667, 0.3864], ["Ga", 0.5, 0.5, 0.3864], ["Ga", 0.6667, 0.8333, 0.3864], ["Ga", 0.5, 0.0, 0.3864], ["Ga", 0.6667, 0.3333, 0.3864], ["Ga", 0.8333, 0.6667, 0.3864], ["Ga", 0.8333, 0.1667, 0.3864], ["N", 0.1667, 0.6667, 0.3724], ["N", 0.3333, 1.0, 0.3724], ["N", 0.1667, 0.1667, 0.3724], ["N", 0.3333, 0.5, 0.3724], ["N", 0.5, 0.8333, 0.3724], ["N", 0.5, 0.3333, 0.3724], ["N", 0.6667, 0.6667, 0.3724], ["N", 0.8333, 1.0, 0.3724], ["N", 0.6667, 0.1667, 0.3724], ["N", 0.8333, 0.5, 0.3724], ["N", 0.0, 0.8333, 0.3724], ["N", 1.0, 0.3333, 0.3724], ["H", 0.3333, 1.0, 0.3501], ["H", 0.1667, 0.1667, 0.3501], ["H", 0.3333, 0.5, 0.3501], ["H", 0.5, 0.8333, 0.3501], ["H", 0.6667, 0.6667, 0.3501], ["H", 0.6667, 0.1667, 0.3501], ["H", 0.8333, 0.5, 0.3501], ["H", 0.0, 0.8333, 0.3501], ["H", 1.0, 0.3333, 0.3501], ["Ga", 0.0027, 0.4962, 0.9974], ["Ga", 0.1697, 0.8306, 0.9984], ["Ga", 0.0002, 0.9939, 0.9989], ["Ga", 0.1669, 0.3283, 0.0025], ["Ga", 0.3354, 0.6659, 0.0017], ["Ga", 0.3346, 0.1607, 0.9977], ["Ga", 0.4984, 0.4959, 0.0044], ["Ga", 0.6689, 0.8275, 0.0017], ["Ga", 0.5123, 0.9996, 0.9954], ["Ga", 0.6668, 0.3312, 0.9999], ["Ga", 0.8316, 0.6641, 0.9999], ["Ga", 0.8374, 0.1655, 0.0026], ["N", 0.1655, 0.6637, 0.0131], ["N", 0.3413, 0.9961, 0.0117], ["N", 0.1674, 0.16, 0.0132], ["N", 0.3317, 0.4968, 0.0158], ["N", 0.5037, 0.8339, 0.0135], ["N", 0.4971, 0.326, 0.0145], ["N", 0.6666, 0.6625, 0.016], ["N", 0.8375, 0.9974, 0.0148], ["N", 0.6689, 0.1659, 0.0135], ["N", 0.8369, 0.4985, 0.0126], ["N", 0.0014, 0.8285, 0.0134], ["N", 0.0023, 0.3333, 0.0148], ["Ga", 0.1656, 0.6663, 0.0562], ["Ga", 0.3351, 0.9994, 0.0553], ["Ga", 0.167, 0.165, 0.0564], ["Ga", 0.3331, 0.5, 0.0579], ["Ga", 0.5007, 0.8347, 0.0565], ["Ga", 0.4991, 0.3311, 0.057], ["Ga", 0.6674, 0.6668, 0.0579], ["Ga", 0.8346, 0.9997, 0.0571], ["Ga", 0.6659, 0.1661, 0.0565], ["Ga", 0.8343, 0.4999, 0.056], ["Ga", 0.0004, 0.8327, 0.0563], ["Ga", 0.0004, 0.3343, 0.0572], ["N", 0.0, 0.5, 0.0708], ["N", 0.1667, 0.8333, 0.0708], ["N", 0.0, 0.0, 0.0708], ["N", 0.1667, 0.3333, 0.0708], ["N", 0.3333, 0.6667, 0.0708], ["N", 0.3333, 0.1667, 0.0708], ["N", 0.5, 0.5, 0.0708], ["N", 0.6667, 0.8333, 0.0708], ["N", 0.5, 0.0, 0.0708], ["N", 0.6667, 0.3333, 0.0708], ["N", 0.8333, 0.6667, 0.0708], ["N", 0.8333, 0.1667, 0.0708], ["Ga", 0.0, 0.5, 0.1136], ["Ga", 0.1667, 0.8333, 0.1136], ["Ga", 0.0, 0.0, 0.1136], ["Ga", 0.1667, 0.3333, 0.1136], ["Ga", 0.3333, 0.6667, 0.1136], ["Ga", 0.3333, 0.1667, 0.1136], ["Ga", 0.5, 0.5, 0.1136], ["Ga", 0.6667, 0.8333, 0.1136], ["Ga", 0.5, 0.0, 0.1136], ["Ga", 0.6667, 0.3333, 0.1136], ["Ga", 0.8333, 0.6667, 0.1136], ["Ga", 0.8333, 0.1667, 0.1136], ["N", 0.1667, 0.6667, 0.1276], ["N", 0.3333, 1.0, 0.1276], ["N", 0.1667, 0.1667, 0.1276], ["N", 0.3333, 0.5, 0.1276], ["N", 0.5, 0.8333, 0.1276], ["N", 0.5, 0.3333, 0.1276], ["N", 0.6667, 0.6667, 0.1276], ["N", 0.8333, 1.0, 0.1276], ["N", 0.6667, 0.1667, 0.1276], ["N", 0.8333, 0.5, 0.1276], ["N", 0.0, 0.8333, 0.1276], ["N", 1.0, 0.3333, 0.1276], ["Ga", 0.1667, 0.6667, 0.1704], ["Ga", 0.3333, 1.0, 0.1704], ["Ga", 0.1667, 0.1667, 0.1704], ["Ga", 0.3333, 0.5, 0.1704], ["Ga", 0.5, 0.8333, 0.1704], ["Ga", 0.5, 0.3333, 0.1704], ["Ga", 0.6667, 0.6667, 0.1704], ["Ga", 0.8333, 1.0, 0.1704], ["Ga", 0.6667, 0.1667, 0.1704], ["Ga", 0.8333, 0.5, 0.1704], ["Ga", 0.0, 0.8333, 0.1704], ["Ga", 1.0, 0.3333, 0.1704], ["N", 0.0, 0.5, 0.1844], ["N", 0.1667, 0.8333, 0.1844], ["N", 0.0, 0.0, 0.1844], ["N", 0.1667, 0.3333, 0.1844], ["N", 0.3333, 0.6667, 0.1844], ["N", 0.3333, 0.1667, 0.1844], ["N", 0.5, 0.5, 0.1844], ["N", 0.6667, 0.8333, 0.1844], ["N", 0.5, 0.0, 0.1844], ["N", 0.6667, 0.3333, 0.1844], ["N", 0.8333, 0.6667, 0.1844], ["N", 0.8333, 0.1667, 0.1844], ["Ga", 0.0, 0.5, 0.2272], ["Ga", 0.1667, 0.8333, 0.2272], ["Ga", 0.0, 0.0, 0.2272], ["Ga", 0.1667, 0.3333, 0.2272], ["Ga", 0.3333, 0.6667, 0.2272], ["Ga", 0.3333, 0.1667, 0.2272], ["Ga", 0.5, 0.5, 0.2272], ["Ga", 0.6667, 0.8333, 0.2272], ["Ga", 0.5, 0.0, 0.2272], ["Ga", 0.6667, 0.3333, 0.2272], ["Ga", 0.8333, 0.6667, 0.2272], ["Ga", 0.8333, 0.1667, 0.2272], ["N", 0.1667, 0.6667, 0.2412], ["N", 0.3333, 1.0, 0.2412], ["N", 0.1667, 0.1667, 0.2412], ["N", 0.3333, 0.5, 0.2412], ["N", 0.5, 0.8333, 0.2412], ["N", 0.5, 0.3333, 0.2412], ["N", 0.6667, 0.6667, 0.2412], ["N", 0.8333, 1.0, 0.2412], ["N", 0.6667, 0.1667, 0.2412], ["N", 0.8333, 0.5, 0.2412], ["N", 0.0, 0.8333, 0.2412], ["N", 1.0, 0.3333, 0.2412], ["H", 0.3333, 1.0, 0.2635], ["H", 0.1667, 0.1667, 0.2635], ["H", 0.3333, 0.5, 0.2635], ["H", 0.5, 0.8333, 0.2635], ["H", 0.6667, 0.6667, 0.2635], ["H", 0.6667, 0.1667, 0.2635], ["H", 0.8333, 0.5, 0.2635], ["H", 0.0, 0.8333, 0.2635], ["H", 1.0, 0.3333, 0.2635], ["O", 0.9864, 0.2694, 0.9089], ["Al", 0.7219, 0.9441, 0.8395], ["Al", 0.2773, 0.9522, 0.6765], ["O", 0.1475, 0.2682, 0.7981], ["O", 0.2636, 0.0864, 0.8477], ["O", 0.7033, 0.8493, 0.9623], ["O", 0.6455, 0.3479, 0.9605], ["O", 0.5089, 0.5752, 0.8647], ["O", 0.9782, 0.4657, 0.754], ["O", 0.5889, 0.4432, 0.9133], ["O", 0.8608, 0.1666, 0.9621], ["O", 0.7967, 0.1341, 0.6559], ["Al", 0.6227, 0.7764, 0.7183], ["O", 0.221, 0.5239, 0.7074], ["Al", 0.3129, 0.4661, 0.7354], ["O", 0.2593, 0.8376, 0.8385], ["O", 0.617, 0.5521, 0.7965], ["Al", 0.3076, 0.9412, 0.7564], ["O", 0.5049, 0.3249, 0.8608], ["Al", 0.9028, 0.8378, 0.8266], ["Al", 0.5482, 0.6272, 0.8245], ["O", 0.5106, 0.3424, 0.7034], ["O", 0.238, 0.3174, 0.8658], ["Al", 0.3234, 0.6885, 0.6894], ["O", 0.0075, 0.1447, 0.6968], ["Al", 0.8494, 0.2322, 0.8842], ["O", 0.7224, 0.7806, 0.8353], ["Al", 0.345, 0.0657, 0.8155], ["Al", 0.1055, 0.3473, 0.6908], ["Al", 0.9904, 0.757, 0.7326], ["O", 0.4434, 0.9974, 0.6558], ["Al", 0.8551, 0.3393, 0.7773], ["Al", 0.6407, 0.4986, 0.9483], ["O", 0.5028, 0.0655, 0.8184], ["O", 0.1376, 0.5242, 0.8208], ["Al", 0.9411, 0.4752, 0.7181], ["La", 0.1204, 0.7019, 0.7951], ["O", 0.5129, 0.7994, 0.6919], ["O", 0.477, 0.6276, 0.7361], ["O", 0.3133, 0.5097, 0.9144], ["O", 0.8239, 0.6232, 0.747], ["Al", 0.6743, 0.4965, 0.7238], ["O", 0.2472, 0.0792, 0.6941], ["O", 0.8829, 0.2367, 0.8011], ["O", 0.9004, 0.0722, 0.7609], ["O", 0.3826, 0.4538, 0.8175], ["O", 0.9208, 0.3728, 0.8599], ["O", 0.8195, 0.0829, 0.864], ["Al", 0.6019, 0.4909, 0.8771], ["O", 0.9431, 0.3469, 0.695], ["O", 0.9787, 0.5158, 0.651], ["O", 0.0044, 0.9146, 0.7277], ["Al", 0.1642, 0.98, 0.9426], ["O", 0.4784, 0.7202, 0.8045], ["O", 0.2499, 0.3144, 0.7061], ["Al", 0.3317, 0.4943, 0.8777], ["Al", 0.3467, 0.2857, 0.8406], ["O", 0.8853, 0.7648, 0.9096], ["O", 0.6559, 0.3122, 0.6542], ["Al", 0.3625, 0.8025, 0.8635], ["O", 0.723, 0.8377, 0.6519], ["O", 0.614, 0.8717, 0.7502], ["O", 0.2946, 0.6583, 0.6531], ["Al", 0.5136, 0.3418, 0.6652], ["O", 0.9172, 0.7308, 0.8007], ["Al", 0.0804, 0.5267, 0.8573], ["O", 0.6772, 0.6456, 0.7035], ["Al", 0.2048, 0.9281, 0.8696], ["O", 0.5733, 0.0203, 0.9551], ["O", 0.7808, 0.9302, 0.7051], ["O", 0.7845, 0.658, 0.9604], ["O", 0.1486, 0.3123, 0.6551], ["O", 0.3157, 0.1277, 0.9575], ["O", 0.8217, 0.9718, 0.918], ["Al", 0.8568, 0.0137, 0.6708], ["O", 0.0151, 0.4731, 0.9567], ["O", 0.6249, 0.127, 0.7018], ["La", 0.195, 0.6742, 0.9254], ["Al", 0.4778, 0.3847, 0.7821], ["Al", 0.8382, 0.8345, 0.939], ["Al", 0.6966, 0.6736, 0.6657], ["Al", 0.9352, 0.0205, 0.7268], ["O", 0.3436, 0.2264, 0.6502], ["O", 0.0125, 0.0268, 0.6523], ["O", 0.2346, 0.9652, 0.7882], ["O", 0.1484, 0.7859, 0.7474], ["O", 0.1755, 0.0038, 0.9043], ["O", 0.3232, 0.8829, 0.8926], ["Al", 0.4974, 0.9028, 0.8109], ["Al", 0.7642, 0.2634, 0.6794], ["O", 0.266, 0.6137, 0.87], ["O", 0.5549, 0.5121, 0.6514], ["O", 0.684, 0.2096, 0.8918], ["O", 0.4214, 0.2484, 0.8072], ["O", 0.2754, 0.5408, 0.7682], ["Al", 0.5113, 0.9587, 0.6885], ["Al", 0.6048, 0.2281, 0.7341], ["O", 0.3901, 0.8504, 0.7749], ["O", 0.6806, 0.9816, 0.8039], ["O", 0.7685, 0.5551, 0.8626], ["O", 0.4131, 0.1116, 0.7392], ["Al", 0.3364, 0.4931, 0.9503], ["Al", 0.008, 0.3138, 0.9459], ["Al", 0.3456, 0.2273, 0.7224], ["O", 0.7538, 0.3903, 0.7112], ["O", 0.1405, 0.8297, 0.6538], ["Al", 0.2274, 0.4466, 0.8022], ["O", 0.4858, 0.4912, 0.9635], ["O", 0.3346, 0.6451, 0.9621], ["O", 0.8452, 0.6733, 0.6517], ["Al", 0.169, 0.1677, 0.6729], ["O", 0.5316, 0.8732, 0.8497], ["O", 0.328, 0.8578, 0.7008], ["Al", 0.9917, 0.6651, 0.6651], ["Al", 0.9161, 0.6875, 0.8801], ["La", 0.0242, 0.0841, 0.8821], ["O", 0.8087, 0.4439, 0.7988], ["La", 0.6834, 0.2922, 0.8389], ["Al", 0.7244, 0.0367, 0.7677], ["O", 0.0122, 0.8441, 0.8571], ["O", 0.0048, 0.9597, 0.9582], ["O", 0.9898, 0.6454, 0.7029], ["O", 0.1721, 0.3422, 0.9614], ["O", 0.1718, 0.8328, 0.9572], ["Al", 0.7269, 0.0058, 0.9453], ["Al", 0.9759, 0.1479, 0.7977], ["Al", 0.7798, 0.5767, 0.7847], ["La", 0.5143, 0.1831, 0.9217], ["O", 0.9391, 0.0121, 0.8233], ["Al", 0.4447, 0.7178, 0.7665], ["O", 0.7092, 0.1888, 0.758], ["O", 0.6073, 0.3803, 0.7557], ["O", 0.358, 0.3442, 0.7528], ["O", 0.047, 0.6379, 0.8815]]}, "structure_after_r2scan": {"lattice_angstrom": [[9.567, 5.524, 0.0], [-9.567, 5.524, 0.0], [0.0, 0.0, 45.726]], "sites_fractional": [["Ga", 0.0007, 0.5046, 0.6129], ["Ga", 0.1645, 0.8349, 0.6124], ["Ga", 0.0013, 0.0035, 0.6128], ["Ga", 0.1638, 0.3354, 0.6154], ["Ga", 0.3295, 0.6683, 0.6153], ["Ga", 0.333, 0.1762, 0.6114], ["Ga", 0.5022, 0.5037, 0.6118], ["Ga", 0.671, 0.8388, 0.6131], ["Ga", 0.4922, 0.0025, 0.6159], ["Ga", 0.6704, 0.3349, 0.6131], ["Ga", 0.8333, 0.6678, 0.6108], ["Ga", 0.8294, 0.1664, 0.6149], ["N", 0.1673, 0.6712, 0.5986], ["N", 0.3298, 0.0045, 0.5999], ["N", 0.1652, 0.1716, 0.5987], ["N", 0.3326, 0.5014, 0.6007], ["N", 0.5004, 0.8379, 0.6018], ["N", 0.505, 0.3378, 0.5987], ["N", 0.6673, 0.6712, 0.5985], ["N", 0.8349, 0.0054, 0.5993], ["N", 0.6624, 0.1642, 0.6005], ["N", 0.8309, 0.5004, 0.5982], ["N", 0.9994, 0.8364, 0.5988], ["N", 0.9966, 0.334, 0.6007], ["Ga", 0.1668, 0.6671, 0.5566], ["Ga", 0.3331, 0.0004, 0.5569], ["Ga", 0.1662, 0.1677, 0.5566], ["Ga", 0.3325, 0.4999, 0.5575], ["Ga", 0.4997, 0.834, 0.558], ["Ga", 0.5014, 0.3341, 0.5563], ["Ga", 0.6668, 0.6674, 0.5562], ["Ga", 0.8337, 0.0012, 0.5568], ["Ga", 0.6661, 0.1658, 0.5574], ["Ga", 0.8329, 0.4996, 0.5562], ["Ga", 0.0004, 0.8342, 0.5563], ["Ga", 0.9995, 0.333, 0.5576], ["N", 0.0, 0.5, 0.5428], ["N", 0.1667, 0.8333, 0.5428], ["N", 0.0, 0.0, 0.5428], ["N", 0.1667, 0.3333, 0.5428], ["N", 0.3333, 0.6667, 0.5428], ["N", 0.3333, 0.1667, 0.5428], ["N", 0.5, 0.5, 0.5428], ["N", 0.6667, 0.8333, 0.5428], ["N", 0.5, 0.0, 0.5428], ["N", 0.6667, 0.3333, 0.5428], ["N", 0.8333, 0.6667, 0.5428], ["N", 0.8333, 0.1667, 0.5428], ["Ga", 0.0, 0.5, 0.5], ["Ga", 0.1667, 0.8333, 0.5], ["Ga", 0.0, 0.0, 0.5], ["Ga", 0.1667, 0.3333, 0.5], ["Ga", 0.3333, 0.6667, 0.5], ["Ga", 0.3333, 0.1667, 0.5], ["Ga", 0.5, 0.5, 0.5], ["Ga", 0.6667, 0.8333, 0.5], ["Ga", 0.5, 0.0, 0.5], ["Ga", 0.6667, 0.3333, 0.5], ["Ga", 0.8333, 0.6667, 0.5], ["Ga", 0.8333, 0.1667, 0.5], ["N", 0.1667, 0.6667, 0.486], ["N", 0.3333, 1.0, 0.486], ["N", 0.1667, 0.1667, 0.486], ["N", 0.3333, 0.5, 0.486], ["N", 0.5, 0.8333, 0.486], ["N", 0.5, 0.3333, 0.486], ["N", 0.6667, 0.6667, 0.486], ["N", 0.8333, 1.0, 0.486], ["N", 0.6667, 0.1667, 0.486], ["N", 0.8333, 0.5, 0.486], ["N", 0.0, 0.8333, 0.486], ["N", 1.0, 0.3333, 0.486], ["Ga", 0.1667, 0.6667, 0.4432], ["Ga", 0.3333, 1.0, 0.4432], ["Ga", 0.1667, 0.1667, 0.4432], ["Ga", 0.3333, 0.5, 0.4432], ["Ga", 0.5, 0.8333, 0.4432], ["Ga", 0.5, 0.3333, 0.4432], ["Ga", 0.6667, 0.6667, 0.4432], ["Ga", 0.8333, 1.0, 0.4432], ["Ga", 0.6667, 0.1667, 0.4432], ["Ga", 0.8333, 0.5, 0.4432], ["Ga", 0.0, 0.8333, 0.4432], ["Ga", 1.0, 0.3333, 0.4432], ["N", 0.0, 0.5, 0.4292], ["N", 0.1667, 0.8333, 0.4292], ["N", 0.0, 0.0, 0.4292], ["N", 0.1667, 0.3333, 0.4292], ["N", 0.3333, 0.6667, 0.4292], ["N", 0.3333, 0.1667, 0.4292], ["N", 0.5, 0.5, 0.4292], ["N", 0.6667, 0.8333, 0.4292], ["N", 0.5, 0.0, 0.4292], ["N", 0.6667, 0.3333, 0.4292], ["N", 0.8333, 0.6667, 0.4292], ["N", 0.8333, 0.1667, 0.4292], ["Ga", 0.0, 0.5, 0.3864], ["Ga", 0.1667, 0.8333, 0.3864], ["Ga", 0.0, 0.0, 0.3864], ["Ga", 0.1667, 0.3333, 0.3864], ["Ga", 0.3333, 0.6667, 0.3864], ["Ga", 0.3333, 0.1667, 0.3864], ["Ga", 0.5, 0.5, 0.3864], ["Ga", 0.6667, 0.8333, 0.3864], ["Ga", 0.5, 0.0, 0.3864], ["Ga", 0.6667, 0.3333, 0.3864], ["Ga", 0.8333, 0.6667, 0.3864], ["Ga", 0.8333, 0.1667, 0.3864], ["N", 0.1667, 0.6667, 0.3724], ["N", 0.3333, 1.0, 0.3724], ["N", 0.1667, 0.1667, 0.3724], ["N", 0.3333, 0.5, 0.3724], ["N", 0.5, 0.8333, 0.3724], ["N", 0.5, 0.3333, 0.3724], ["N", 0.6667, 0.6667, 0.3724], ["N", 0.8333, 1.0, 0.3724], ["N", 0.6667, 0.1667, 0.3724], ["N", 0.8333, 0.5, 0.3724], ["N", 0.0, 0.8333, 0.3724], ["N", 1.0, 0.3333, 0.3724], ["H", 0.3333, 1.0, 0.3501], ["H", 0.1667, 0.1667, 0.3501], ["H", 0.3333, 0.5, 0.3501], ["H", 0.5, 0.8333, 0.3501], ["H", 0.6667, 0.6667, 0.3501], ["H", 0.6667, 0.1667, 0.3501], ["H", 0.8333, 0.5, 0.3501], ["H", 0.0, 0.8333, 0.3501], ["H", 1.0, 0.3333, 0.3501], ["Ga", 0.0022, 0.4961, 0.9977], ["Ga", 0.1692, 0.8304, 0.9986], ["Ga", 0.9991, 0.9935, 0.999], ["Ga", 0.1665, 0.3281, 0.0024], ["Ga", 0.3348, 0.6663, 0.0018], ["Ga", 0.334, 0.1603, 0.9977], ["Ga", 0.4981, 0.4962, 0.0042], ["Ga", 0.6684, 0.8276, 0.0016], ["Ga", 0.5122, 0.9999, 0.9954], ["Ga", 0.6662, 0.3316, 0.9997], ["Ga", 0.8314, 0.6642, 0.0001], ["Ga", 0.8366, 0.1655, 0.0026], ["N", 0.1651, 0.6638, 0.0134], ["N", 0.341, 0.996, 0.0119], ["N", 0.1668, 0.1598, 0.0133], ["N", 0.3314, 0.4967, 0.0158], ["N", 0.5037, 0.8341, 0.0136], ["N", 0.4965, 0.3263, 0.0145], ["N", 0.666, 0.6626, 0.016], ["N", 0.8368, 0.9975, 0.0149], ["N", 0.6687, 0.1665, 0.0135], ["N", 0.8364, 0.4983, 0.0128], ["N", 0.0012, 0.8287, 0.0136], ["N", 0.0022, 0.3331, 0.0149], ["Ga", 0.1655, 0.6663, 0.0562], ["Ga", 0.3352, 0.9994, 0.0553], ["Ga", 0.1669, 0.165, 0.0563], ["Ga", 0.3329, 0.4998, 0.0578], ["Ga", 0.5008, 0.8348, 0.0564], ["Ga", 0.499, 0.3311, 0.0569], ["Ga", 0.6672, 0.6668, 0.0578], ["Ga", 0.8346, 0.9997, 0.0571], ["Ga", 0.6657, 0.1661, 0.0563], ["Ga", 0.8342, 0.4999, 0.0559], ["Ga", 0.0004, 0.8327, 0.0563], ["Ga", 0.0003, 0.3342, 0.0572], ["N", 0.0, 0.5, 0.0708], ["N", 0.1667, 0.8333, 0.0708], ["N", 0.0, 0.0, 0.0708], ["N", 0.1667, 0.3333, 0.0708], ["N", 0.3333, 0.6667, 0.0708], ["N", 0.3333, 0.1667, 0.0708], ["N", 0.5, 0.5, 0.0708], ["N", 0.6667, 0.8333, 0.0708], ["N", 0.5, 0.0, 0.0708], ["N", 0.6667, 0.3333, 0.0708], ["N", 0.8333, 0.6667, 0.0708], ["N", 0.8333, 0.1667, 0.0708], ["Ga", 0.0, 0.5, 0.1136], ["Ga", 0.1667, 0.8333, 0.1136], ["Ga", 0.0, 0.0, 0.1136], ["Ga", 0.1667, 0.3333, 0.1136], ["Ga", 0.3333, 0.6667, 0.1136], ["Ga", 0.3333, 0.1667, 0.1136], ["Ga", 0.5, 0.5, 0.1136], ["Ga", 0.6667, 0.8333, 0.1136], ["Ga", 0.5, 0.0, 0.1136], ["Ga", 0.6667, 0.3333, 0.1136], ["Ga", 0.8333, 0.6667, 0.1136], ["Ga", 0.8333, 0.1667, 0.1136], ["N", 0.1667, 0.6667, 0.1276], ["N", 0.3333, 1.0, 0.1276], ["N", 0.1667, 0.1667, 0.1276], ["N", 0.3333, 0.5, 0.1276], ["N", 0.5, 0.8333, 0.1276], ["N", 0.5, 0.3333, 0.1276], ["N", 0.6667, 0.6667, 0.1276], ["N", 0.8333, 1.0, 0.1276], ["N", 0.6667, 0.1667, 0.1276], ["N", 0.8333, 0.5, 0.1276], ["N", 0.0, 0.8333, 0.1276], ["N", 1.0, 0.3333, 0.1276], ["Ga", 0.1667, 0.6667, 0.1704], ["Ga", 0.3333, 1.0, 0.1704], ["Ga", 0.1667, 0.1667, 0.1704], ["Ga", 0.3333, 0.5, 0.1704], ["Ga", 0.5, 0.8333, 0.1704], ["Ga", 0.5, 0.3333, 0.1704], ["Ga", 0.6667, 0.6667, 0.1704], ["Ga", 0.8333, 1.0, 0.1704], ["Ga", 0.6667, 0.1667, 0.1704], ["Ga", 0.8333, 0.5, 0.1704], ["Ga", 0.0, 0.8333, 0.1704], ["Ga", 1.0, 0.3333, 0.1704], ["N", 0.0, 0.5, 0.1844], ["N", 0.1667, 0.8333, 0.1844], ["N", 0.0, 0.0, 0.1844], ["N", 0.1667, 0.3333, 0.1844], ["N", 0.3333, 0.6667, 0.1844], ["N", 0.3333, 0.1667, 0.1844], ["N", 0.5, 0.5, 0.1844], ["N", 0.6667, 0.8333, 0.1844], ["N", 0.5, 0.0, 0.1844], ["N", 0.6667, 0.3333, 0.1844], ["N", 0.8333, 0.6667, 0.1844], ["N", 0.8333, 0.1667, 0.1844], ["Ga", 0.0, 0.5, 0.2272], ["Ga", 0.1667, 0.8333, 0.2272], ["Ga", 0.0, 0.0, 0.2272], ["Ga", 0.1667, 0.3333, 0.2272], ["Ga", 0.3333, 0.6667, 0.2272], ["Ga", 0.3333, 0.1667, 0.2272], ["Ga", 0.5, 0.5, 0.2272], ["Ga", 0.6667, 0.8333, 0.2272], ["Ga", 0.5, 0.0, 0.2272], ["Ga", 0.6667, 0.3333, 0.2272], ["Ga", 0.8333, 0.6667, 0.2272], ["Ga", 0.8333, 0.1667, 0.2272], ["N", 0.1667, 0.6667, 0.2412], ["N", 0.3333, 1.0, 0.2412], ["N", 0.1667, 0.1667, 0.2412], ["N", 0.3333, 0.5, 0.2412], ["N", 0.5, 0.8333, 0.2412], ["N", 0.5, 0.3333, 0.2412], ["N", 0.6667, 0.6667, 0.2412], ["N", 0.8333, 1.0, 0.2412], ["N", 0.6667, 0.1667, 0.2412], ["N", 0.8333, 0.5, 0.2412], ["N", 0.0, 0.8333, 0.2412], ["N", 1.0, 0.3333, 0.2412], ["H", 0.3333, 1.0, 0.2635], ["H", 0.1667, 0.1667, 0.2635], ["H", 0.3333, 0.5, 0.2635], ["H", 0.5, 0.8333, 0.2635], ["H", 0.6667, 0.6667, 0.2635], ["H", 0.6667, 0.1667, 0.2635], ["H", 0.8333, 0.5, 0.2635], ["H", 0.0, 0.8333, 0.2635], ["H", 1.0, 0.3333, 0.2635], ["O", 0.9845, 0.2731, 0.909], ["Al", 0.7175, 0.9474, 0.8399], ["Al", 0.2763, 0.9548, 0.6769], ["O", 0.1459, 0.271, 0.7995], ["O", 0.2587, 0.089, 0.8482], ["O", 0.7022, 0.8501, 0.9623], ["O", 0.6426, 0.3491, 0.9606], ["O", 0.5074, 0.58, 0.8655], ["O", 0.9749, 0.4674, 0.7542], ["O", 0.5876, 0.4454, 0.9132], ["O", 0.861, 0.167, 0.9623], ["O", 0.7952, 0.1356, 0.6561], ["Al", 0.6206, 0.7794, 0.7189], ["O", 0.2183, 0.5259, 0.7077], ["Al", 0.31, 0.4696, 0.7359], ["O", 0.2507, 0.837, 0.8394], ["O", 0.6114, 0.5534, 0.7965], ["Al", 0.304, 0.9455, 0.7568], ["O", 0.5007, 0.3272, 0.8611], ["Al", 0.8977, 0.8409, 0.8271], ["Al", 0.5441, 0.6307, 0.8248], ["O", 0.5087, 0.3456, 0.7036], ["O", 0.2358, 0.3209, 0.8667], ["Al", 0.3225, 0.69, 0.6897], ["O", 0.0049, 0.1471, 0.6973], ["Al", 0.8475, 0.2358, 0.8845], ["O", 0.7177, 0.784, 0.8355], ["Al", 0.3405, 0.0711, 0.8158], ["Al", 0.1037, 0.3499, 0.6909], ["Al", 0.9865, 0.7588, 0.7332], ["O", 0.4427, 0.9993, 0.6559], ["Al", 0.8529, 0.3429, 0.7776], ["Al", 0.6406, 0.5006, 0.9481], ["O", 0.4962, 0.0677, 0.8193], ["O", 0.1342, 0.5277, 0.8211], ["Al", 0.9387, 0.4772, 0.7182], ["La", 0.1177, 0.7053, 0.7953], ["O", 0.512, 0.8015, 0.6921], ["O", 0.4734, 0.6312, 0.7363], ["O", 0.3092, 0.5119, 0.9146], ["O", 0.8205, 0.6247, 0.7476], ["Al", 0.6722, 0.4982, 0.7242], ["O", 0.2455, 0.0813, 0.6943], ["O", 0.8821, 0.2419, 0.8015], ["O", 0.8983, 0.0758, 0.7615], ["O", 0.3781, 0.4601, 0.8192], ["O", 0.9179, 0.3762, 0.8603], ["O", 0.8148, 0.0862, 0.8643], ["Al", 0.5995, 0.4936, 0.877], ["O", 0.9411, 0.3496, 0.695], ["O", 0.9802, 0.5219, 0.6511], ["O", 0.9993, 0.9157, 0.7282], ["Al", 0.161, 0.9788, 0.9428], ["O", 0.4758, 0.7251, 0.8048], ["O", 0.2481, 0.3162, 0.7059], ["Al", 0.3296, 0.4987, 0.8779], ["Al", 0.3433, 0.2911, 0.8408], ["O", 0.872, 0.756, 0.9099], ["O", 0.6549, 0.3148, 0.6545], ["Al", 0.3578, 0.8057, 0.8638], ["O", 0.7222, 0.8398, 0.6522], ["O", 0.6132, 0.8744, 0.7509], ["O", 0.2963, 0.6581, 0.6533], ["Al", 0.5123, 0.3441, 0.6655], ["O", 0.9136, 0.7342, 0.8013], ["Al", 0.0767, 0.5299, 0.8575], ["O", 0.6754, 0.6475, 0.704], ["Al", 0.1991, 0.9289, 0.8699], ["O", 0.5732, 0.0208, 0.9554], ["O", 0.7787, 0.933, 0.7055], ["O", 0.7837, 0.6585, 0.961], ["O", 0.1464, 0.3132, 0.6553], ["O", 0.3124, 0.126, 0.9578], ["O", 0.8218, 0.9741, 0.9181], ["Al", 0.8556, 0.0162, 0.6713], ["O", 0.0143, 0.4731, 0.9573], ["O", 0.6227, 0.1283, 0.7023], ["La", 0.1923, 0.6743, 0.9252], ["Al", 0.4766, 0.3858, 0.7817], ["Al", 0.8355, 0.835, 0.9389], ["Al", 0.6954, 0.6764, 0.6663], ["Al", 0.9328, 0.0237, 0.7275], ["O", 0.3431, 0.2287, 0.6504], ["O", 0.0111, 0.0293, 0.6527], ["O", 0.2315, 0.9698, 0.7885], ["O", 0.1458, 0.79, 0.7476], ["O", 0.168, 0.0014, 0.9046], ["O", 0.3199, 0.8864, 0.893], ["Al", 0.4936, 0.9067, 0.8112], ["Al", 0.7616, 0.2651, 0.6801], ["O", 0.2622, 0.6168, 0.8705], ["O", 0.5547, 0.5145, 0.6517], ["O", 0.6832, 0.214, 0.8926], ["O", 0.4166, 0.2529, 0.8076], ["O", 0.2727, 0.5431, 0.7688], ["Al", 0.5105, 0.9605, 0.6887], ["Al", 0.6022, 0.2293, 0.7346], ["O", 0.3875, 0.8551, 0.7751], ["O", 0.6771, 0.9871, 0.8045], ["O", 0.7642, 0.5563, 0.8617], ["O", 0.4106, 0.1144, 0.7394], ["Al", 0.3351, 0.4949, 0.9502], ["Al", 0.007, 0.3147, 0.9459], ["Al", 0.3444, 0.231, 0.7226], ["O", 0.7514, 0.3914, 0.7115], ["O", 0.1401, 0.8326, 0.654], ["Al", 0.224, 0.4498, 0.8029], ["O", 0.485, 0.4934, 0.9633], ["O", 0.3322, 0.6456, 0.9624], ["O", 0.8438, 0.6758, 0.6522], ["Al", 0.1675, 0.1706, 0.6736], ["O", 0.5269, 0.8768, 0.8502], ["O", 0.3266, 0.8589, 0.7007], ["Al", 0.9911, 0.6692, 0.6657], ["Al", 0.9095, 0.6878, 0.88], ["La", 0.0241, 0.0894, 0.8813], ["O", 0.8044, 0.4464, 0.7989], ["La", 0.6802, 0.2945, 0.8389], ["Al", 0.7222, 0.0397, 0.7682], ["O", 0.0054, 0.8471, 0.8578], ["O", 0.0023, 0.9582, 0.9585], ["O", 0.9858, 0.6475, 0.7034], ["O", 0.1714, 0.3429, 0.9614], ["O", 0.169, 0.8316, 0.9575], ["Al", 0.7263, 0.0065, 0.9452], ["Al", 0.9739, 0.152, 0.7983], ["Al", 0.7764, 0.5808, 0.7855], ["La", 0.511, 0.1854, 0.921], ["O", 0.9354, 0.0155, 0.8239], ["Al", 0.4418, 0.7214, 0.7669], ["O", 0.7066, 0.1911, 0.7586], ["O", 0.6029, 0.3793, 0.7556], ["O", 0.3546, 0.3468, 0.753], ["O", 0.0422, 0.6404, 0.8816]]}, "definitions": "The barrier for holes is the channel's valence edge less the insulator's, and that for electrons is the insulator's conduction edge less the channel's. By our own rule, the glass's valence edge passes over one filled level for every 20 anions, which in oxides usually puts it 0.2 to 0.7 eV under the highest, and with nitrogen can put it further. Its conduction edge passes over up to as many empty levels that are spread over fewer than ten atoms.", "run_times": ["r²SCAN and HSE06 on the channel's crystal (4 atoms): 11 s on 16 vCPUs (Intel Xeon).", "melt, quench and vibrations of the glass with PET-MAD, 6 runs (120 atoms): 2,777 to 2,895 s each on 4 vCPUs (AMD EPYC).", "r²SCAN relaxation of the glass in the DFT code, 6 runs (120 atoms): 106 to 367 s each on 16 vCPUs (AMD EPYC, Intel Xeon).", "levels of the glass in the DFT code, once with HSE06 and twice with dielectric-dependent PBE0, 6 runs (120 atoms): 172 to 497 s each on 16 vCPUs (AMD EPYC, Intel Xeon).", "melt and quench of the insulator on the channel with PET-MAD, 10 runs (302 atoms): 1,543 to 2,186 s each on 16 vCPUs (AMD EPYC).", "r²SCAN relaxation of the stack in the DFT code, 10 runs (392 atoms): 462 to 1,140 s each on 16 vCPUs (AMD EPYC, Intel Xeon)."]}